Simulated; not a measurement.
{"formula": "Ag2HgSnTeSe3", "space_group": "Cm", "property": "Seebeck coefficient against doping and temperature", "of": {"carriers": "electrons"}, "method": {"name": "Boltzmann equation at a constant relaxation time, on r²SCAN's bands with spin–orbit coupling and without rVV10", "program": "The DFT code and BoltzTraP2 26.3.1", "known_error": "In our tests on six undoped semimetals at 300 K, it had the wrong sign in four, and missed the measured coefficients by 9 to 177 μV/K. In later tests with the DFT code on ScAs and WSi₂, whose bands overlap by over 1 eV, it had the right signs, and missed their small coefficients by up to 7 μV/K. In our tests on 18 doped crystals with gaps under 1 eV in r²SCAN, it missed 76 measured coefficients by 24 μV/K in the median, and nine in ten by under 100."}, "notes": ["BoltzTraP2 interpolated the bands from 432 k-points that symmetry leaves distinct, and misses further points near the edges by about 1 meV.", "The undoped values hang on the gap, and the coefficient above all on the assumption that electrons and holes have the same relaxation time.", "Each mass is that of one parabolic band with as many electrons and the same conductivity or Seebeck coefficient. Those are of the electrons alone, and count the undoped crystal's own among them.", "The values without an axis are for grains of all orientations side by side. In so low a symmetry the axes are the conductivity's principal ones, which are found anew at each doping and temperature.", "While one sign of carrier conducts, the coefficient depends on how the relaxation time changes with energy, and not on its length. The second set of values has scattering in proportion to the density of states, which in doped crystals missed measurements by more, nearly always falling short, and sometimes had the wrong sign.", "Doping only moves the Fermi level in the static crystal's bands, which is crude at 10²¹ per cm³. Phonon drag and polarons are left out, and whether the crystal can be so doped or so heated isn't calculated.", "The remaining notes are on the crystal's structure and ground state.", "r²SCAN+rVV10 puts Cu's and Ag's filled d levels too high, so such a compound's gap is typically 0.6 to 1.1 eV too narrow, and can close."], "caution": "Some of these results are doubtful; see the notes after them.", "structure": {"cell": {"a": 8.707, "b": 8.533, "c": 7.527, "beta": 124.39}, "sites": [["Ag", "4b", 0, 0.227, 0], ["Hg", "2a", 0.4573, 0, 0.4825], ["Sn", "2a", 0.9608, 0, 0.482], ["Te", "2a", 0.3457, 0, 0.7621], ["Se", "2a", 0.8391, 0, 0.7203], ["Se", "4b", 0.3599, 0.2592, 0.2341]], "relaxed_in": "r²SCAN+rVV10", "starting_structure": "a calculated one from the Open Quantum Materials Database"}, "values": {"net_doping_per_cm3": [1e+18, 1e+19, 1e+20, 1e+21], "seebeck_coefficient_microvolt_per_K": {"300 K": [-60, -64, -42, null], "600 K": [-42, -81, -82, null], "900 K": [-50, -75, -117, null]}, "seebeck_coefficient_with_scattering_by_density_of_states_microvolt_per_K": {"300 K": [-97, -23, 8, null], "600 K": [-70, -45, 18, null], "900 K": [-51, -42, 11, null]}, "seebeck_coefficient_by_axis_microvolt_per_K": {"best conducting": {"300 K": [-23, -54, -44, null], "600 K": [14, -48, -84, null], "900 K": [12, -23, -115, null]}, "second": {"300 K": [-86, -73, -42, null], "600 K": [-74, -102, -85, null], "900 K": [-91, -109, -123, null]}, "third": {"300 K": [-116, -70, -37, null], "600 K": [-117, -111, -76, null], "900 K": [-122, -124, -112, null]}}, "conductivity_over_relaxation_time_1e18_per_ohm_m_s": {"300 K": [0.75, 2.1, 11, null], "600 K": [2.0, 2.6, 11, null], "900 K": [3.8, 4.1, 11, null]}, "conductivity_over_relaxation_time_by_axis_1e18_per_ohm_m_s": {"best conducting": {"300 K": [1.2, 2.8, 13, null], "600 K": [2.9, 3.3, 13, null], "900 K": [5.2, 5.4, 12, null]}, "second": {"300 K": [0.57, 1.9, 12, null], "600 K": [1.7, 2.3, 11, null], "900 K": [3.4, 3.8, 11, null]}, "third": {"300 K": [0.51, 1.7, 8.9, null], "600 K": [1.4, 2.0, 8.7, null], "900 K": [2.7, 3.1, 8.4, null]}}, "undoped_seebeck_coefficient_microvolt_per_K": {"300 K": -36, "600 K": -35, "900 K": -47}, "undoped_seebeck_coefficient_with_scattering_by_density_of_states_microvolt_per_K": {"300 K": -107, "600 K": -72, "900 K": -52}, "undoped_seebeck_coefficient_by_axis_microvolt_per_K": {"best conducting": {"300 K": 7, "600 K": 23, "900 K": 17}, "second": {"300 K": -64, "600 K": -68, "900 K": -88}, "third": {"300 K": -113, "600 K": -117, "900 K": -121}}, "undoped_conductivity_over_relaxation_time_1e18_per_ohm_m_s": {"300 K": 0.68, "600 K": 2.0, "900 K": 3.8}, "undoped_conductivity_over_relaxation_time_by_axis_1e18_per_ohm_m_s": {"best conducting": {"300 K": 1.1, "600 K": 2.9, "900 K": 5.2}, "second": {"300 K": 0.5, "600 K": 1.7, "900 K": 3.4}, "third": {"300 K": 0.44, "600 K": 1.4, "900 K": 2.7}}, "undoped_carriers_of_each_sign_per_cm3": {"300 K": 2e+18, "600 K": 7.9e+18, "900 K": 2e+19}, "fermi_level_above_the_conduction_band_bottom_eV": {"300 K": [0.04, 0.13, 0.4, null], "600 K": [0.09, 0.13, 0.38, null], "900 K": [0.14, 0.16, 0.35, null]}, "conductivity_mass_in_electron_masses": {"300 K": [0.11, 0.13, 0.25, null], "600 K": [0.14, 0.15, 0.26, null], "900 K": [0.19, 0.2, 0.27, null]}, "seebeck_mass_in_electron_masses": {"300 K": [0.11, 0.1, 0.3, null], "600 K": [0.12, 0.12, 0.31, null], "900 K": [0.17, 0.18, 0.33, null]}, "highest_power_factor_over_relaxation_time_1e10_W_per_m_K2_s": {"300 K": 2.8, "600 K": 11, "900 K": 22}, "doping_at_that_power_factor_per_cm3": {"300 K": 2e+20, "600 K": 2e+20, "900 K": 3e+20}, "seebeck_coefficient_at_that_power_factor_microvolt_per_K": {"300 K": -39, "600 K": -73, "900 K": -100}, "gap_of_these_bands_eV": 0.0}, "ground_state": {"method": "r²SCAN+rVV10", "program": "dft", "energy_above_hull_meV_per_atom": 33, "magnetic_order": "none"}, "notes_on_the_results": {"notes": ["The undoped crystal's own electrons and holes change the coefficient by 10 μV/K or more up to 10¹⁸ per cm³ at 300 K, up to 10¹⁹ at 600 K and up to 10¹⁹ at 900 K, and the second set's often at heavier doping and lower temperature too. Those values hang on the gap, and on giving electrons and holes the same relaxation time. r²SCAN can close a real gap. HSE06 gives these bands a gap of 0.23 eV.", "The bands have next to no gap or overlap, against a gap or overlap of under 0.05 eV without spin–orbit coupling. A narrow gap or an overlap can change much with the method, and these results with it.", "Within 0.3 eV of their bottom, the conduction bands have minima at Γ (one valley).", "If the real crystal has a gap, even HSE06 may leave it too narrow or closed, since the structure was relaxed without one, which can move the bonds that set it.", "A null Seebeck coefficient at one doping is where the Fermi level would lie over 0.5 eV beyond the gap, which wasn't calculated.", "The highest power factor is sought among the dopings of 10¹⁷ to 10²¹ per cm³ that give the coefficient the carriers' own sign, and leave the Fermi level within 0.5 eV of the gap. At 300, 600 and 900 K it is still rising at one of those limits. At 300 and 600 K its coefficient is under 100 μV/K in size, so the carriers' own conduction of heat would leave a poor thermoelectric."]}, "run_times": {"this_property": ["r²SCAN single point, 2 runs (8 atoms): 8 s (45 k-points) and 22 s (180 k-points) on 4 vCPUs (AMD EPYC).", "r²SCAN single point (8 atoms, 384 k-points): 22 s on 16 vCPUs (AMD EPYC).", "r²SCAN single point with band energies (8 atoms, 200 k-points, bands at 304 k-points): 27 s on 16 vCPUs (AMD EPYC).", "r²SCAN single point with band energies (8 atoms, 200 k-points, bands at 16 k-points): 29 s on 4 vCPUs (AMD EPYC).", "r²SCAN+SOC single point with band energies, 4 runs (8 atoms, 245 k-points): from 60 s (bands at 55 k-points) to 2.5 min (bands at 176 k-points) on 16 vCPUs (AMD EPYC), summing to 6.2 min.", "BoltzTraP2, band interpolation and Boltzmann transport (8 atoms, 10 bands, 432 irreducible k-points): 19 s on 4 vCPUs (AMD EPYC).", "BoltzTraP2, band interpolation and search for valleys (8 atoms, 10 bands, 432 irreducible k-points): 16 s on 4 vCPUs (AMD EPYC).", "Together these used 2.0 vCPU-hours."]}}